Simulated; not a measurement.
{"formula": "GeSF2", "space_group": "Pnna", "property": "band gap", "method": {"name": "HSE06, without phonons or spin–orbit coupling, but for the values that name the coupling", "program": "dft"}, "structure": {"cell": {"a": 5.794, "b": 4.618, "c": 10.921}, "sites": [["Ge", "4c", 0.25, 0, 0.143], ["S", "4d", -0.0038, 0.25, 0.25], ["F", "8e", 0.0963, 0.7285, 0.4501]], "relaxed_in": "r²SCAN+rVV10", "starting_structure": "a calculated one from the Alexandria database"}, "values": {"band_gap_eV": 4.31, "gap_type": "direct", "valence_top_at": "Γ", "conduction_bottom_at": "Γ", "least_direct_gap_eV": 4.31, "band_gap_with_spin_orbit_eV": 4.31}, "ground_state": {"method": "r²SCAN+rVV10", "program": "dft", "energy_above_hull_meV_per_atom": 31, "band_gap_eV": 3.42, "magnetic_order": "none"}, "notes_on_the_results": {"notes": ["Spin–orbit coupling doesn't change the gap in r²SCAN on this structure, and so is taken not to change HSE06's."], "on_the_method": {"known_error": "In our tests on crystals other than halides to which it gave 4 to 6 eV, HSE06 missed 14 measured band gaps by 0.4 eV on average, nearly always too narrow, and 28 edges of absorption by as much, either way."}}, "run_times": {"this_property": ["HSE06 single point with band energies (16 atoms, 16 k-points, bands at 4 k-points): 12 s on 16 vCPUs (AMD EPYC).", "r²SCAN single point, 2 runs (16 atoms): 8 s (36 k-points) and 18 s (140 k-points) on 4 vCPUs (AMD EPYC).", "r²SCAN single point with band energies (16 atoms, 36 k-points, bands at 72 k-points): 8 s on 16 vCPUs (AMD EPYC).", "r²SCAN single point with band energies (16 atoms, 36 k-points, bands at 4 k-points): 10 s on 4 vCPUs (AMD EPYC).", "r²SCAN+SOC single point with band energies (16 atoms, 36 k-points, with a search for the band edges over many further k-points): 12 s on 16 vCPUs (AMD EPYC).", "Together these used 11 vCPU-minutes.", "Of these, the runs added for a study of the band edges with spin–orbit coupling (methods run: r²SCAN, r²SCAN+SOC) used 7.7 vCPU-minutes.", "A calculation may also rest on runs that weren't added for it."]}}